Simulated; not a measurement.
{"formula": "YBiO3", "space_group": "Pnma", "property": "point defect", "of": {"defect": "Y on Bi's site"}, "method": {"name": "r²SCAN supercell at one k-point, searched from several starting structures in PBEsol, corrected for its size, and set against HSE06's band edges", "program": "VASP 6.6.1, with our DFT code for the band edges and the permittivity, and pydefect 0.10.1 for the correction"}, "notes": ["Charges from +2 to −2 were calculated, in a supercell of 80 atoms whose images lie 11.5 Å apart. There, at one mean-value k-point, away from Γ, VASP relaxed 19 defect structures with PBEsol, and then, with r²SCAN, the best at each charge that the defect held. A relaxation stops, often at its first step in the second functional, once it is predicted to gain under 4 meV more in the first or 8 meV in the second, and that gain is counted. One that runs out of steps may have up to 50 meV left. The size correction (after Kumagai and Oba) uses a static permittivity of 22 to 39 by axis.", "The band edges are HSE06's, by our DFT code, 3.9 eV apart. Aligned by the mean electrostatic potential, HSE06's valence-band top lies 0.44 eV below r²SCAN's, and its conduction-band bottom 0.16 eV above r²SCAN's, whose gap is 3.34 eV with the supercell's settings. These values leave out spin–orbit coupling, which narrows the ground state's gap by 0.40 eV. Unless it is said below, a deep level stays put while those edges move, so its depth changes by that edge's shift.", "An electron that might trap itself beside it wasn't sought. This Y has its usual valence at a charge of 0, so at −2 the last electrons may be trapped on the host's atoms beside it. Only the nearest neighbours are listed, so longer bonds may be left out.", "The remaining notes are on the crystal's structure and ground state.", "With spin–orbit coupling a gap in r²SCAN is usually too narrow, so it needn't be nearer the real one than the gap without."], "caution": "Some of these results are doubtful; see the notes after them.", "values": {"stable_charges": null, "transition_levels": null, "formation_energy_with_fermi_level_at_valence_band_top_eV": null, "formation_energy_with_fermi_level_in_mid_gap_eV": null}, "structure": {"cell": {"a": 6.233, "b": 8.395, "c": 5.755}, "sites": [["Y", "4a", 0, 0, 0], ["Bi", "4c", 0.0302, 0.25, 0.4875], ["O", "4c", 0.4486, 0.25, 0.6484], ["O", "8d", 0.1798, 0.567, 0.6638]], "relaxed_in": "r²SCAN", "starting_structure": "a calculated one from the Alexandria database"}, "ground_state": {"method": "r²SCAN", "program": "our DFT code", "energy_above_hull_meV_per_atom": 53, "magnetic_order": "none"}, "notes_on_the_results": {"notes": ["The defect's levels aren't settled, since at a charge of −2 the whole cell rearranged. Started from the same rearrangement, the perfect supercell gains nothing that matters in PBEsol, so the rearrangement is the defect's own, and reaches too far for this cell.", "The study goes on without counting those runs of the defect, so none of the numbers below is settled. As the Fermi level rises through the gap, the defect's charge goes from 0 to −2. (0/−2) lies 3.04 eV above the valence-band top and 0.90 eV below the conduction-band bottom. It takes more than one electron at once (negative U), and there the charge −1 lies 0.26 eV higher.", "At a charge of 0, it has 6 O at 2.22 to 2.58 Å, where Bi had 3 O at 2.16 to 2.20 Å, and lies 0.3 Å off the site. At a charge of −2, it has 5 O at 2.15 to 2.36 Å, where Bi had 3 O at 2.16 to 2.20 Å, and lies 0.3 Å off the site, and one O atom has moved 1.3 Å off its site.", "Formation energy, not settled: 0.23 eV with the Fermi level in mid-gap (0.23 eV at the valence-band top and −1.57 eV at the conduction-band bottom), under the conditions of growth that favour the defect most, with chemical potentials, counted from the elements at 0 K, of −6.37 eV for Y and 0.00 eV for Bi, in equilibrium with solid Y₂O₃ from the Materials Project and solid Y₃Bi₅O₁₂ (structure by analogy). Where the energy is below zero, the defect would form until it had moved the Fermi level. These energies put the crystal 53 meV per atom above its competing phases of other formulas, so it is taken as level with them, which narrows the chemical potentials' range or fixes them.", "At a charge of −2 the defect can capture a hole from the valence-band top, which frees 2.79 eV. Its luminescence isn't settled, since its levels aren't, so these numbers are only for information. The atoms then move, by 21.3 amu^½ Å in mass-weighted distance, and give 1.11 eV to phonons, so the emission peaks at 1.67 eV. Of that relaxation, 0.27 eV is the correction for the cell's size, mostly for the ions' polarisation beyond it. The motion and its forces are only those within the cell. By the forces that set off that motion, the phonons' mean energy is 38 meV, and so the Huang–Rhys factor is 29. That makes the band 0.49 eV wide at half its height in the cold, and 0.61 eV at 300 K. The two states' parabolas cross 0.63 eV up, which is the classical barrier to capture without light. Any error in HSE06's gap passes into these energies. This capture is at the level (−1/−2), 2.79 eV above the valence-band top and 1.15 eV below the conduction-band bottom. That isn't among the levels above, since the state at a charge of −1 misses being stable by 0.26 eV where it comes nearest. In that state, with one unpaired electron and 60% of the atoms' spin on one Bi, it has 7 O at 2.21 to 2.63 Å, where Bi had 3 O at 2.16 to 2.20 Å, and lies 0.3 Å off the site.", "At a charge of −2 at least one starting structure didn't settle, or rearranged the whole cell, and is left out.", "These further numbers aren't settled. Another state at a charge of −2 isn't counted, since the whole cell rearranged. If it is counted, then by r²SCAN's own states, at +2, 0, −1 and −2, (0/−2) lies 1.19 eV below the conduction-band bottom. At a charge of +1 the search for a trapped hole found one that is bound by 0.36 eV, but only 22% of it lies on its leading atom. The distortion that traps the hole costs 0.87 eV, so that its light would peak at 2.72 eV.", "Another form of this crystal is 2 meV per atom lower, so this one may be unstable to a distortion that this supercell can't hold.", "The remaining notes are on the crystal's structure and ground state.", "Without spin–orbit coupling, a wide gap in r²SCAN of an oxide of Bi is typically within about 10% of the measured edge of absorption."], "on_the_method": {"known_error": "This sort of defect wasn't checked systematically, but donors' levels deeper than 0.1 eV were 0.4 eV from measured ones on average, and anion vacancies' 0.6 eV; formation energies were 0.5 eV off for Schottky and Frenkel pairs, nearly all in halides, and a like calculation of neutral oxygen vacancies was 0.8 eV off."}}, "run_times": {"this_property": ["Our DFT code, r²SCAN single point (20 atoms, 36 k-points): 16 s on 4 vCPUs (Intel Xeon).", "Our DFT code, HSE06 single point with band energies (20 atoms, 24 k-points, bands at 3 k-points): 76 s on 16 vCPUs (AMD EPYC).", "Our DFT code, r²SCAN single point with band energies (20 atoms, 64 k-points, bands at 4 k-points): 13 s on 4 vCPUs (AMD EPYC).", "Our DFT code, r²SCAN DFPT Γ-point phonons, permittivity and Born charges with their ground state (20 atoms, 36 k-points, further k-points of its own for the field's response): 62 s on 16 vCPUs (AMD EPYC).", "pydefect, finite-size charge corrections, 27 runs: 2 to 5 s each on 4 vCPUs (AMD EPYC), summing to 76 s.", "Its runs, timed or not, include those on the perfect crystal, and any on an element, but not those behind its hull of competing phases."]}}